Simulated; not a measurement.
{"formula": "Sr2ZnAl", "space_group": "R3m", "property": "plasma frequency and Fermi velocity", "method": {"name": "r²SCAN+rVV10", "program": "The DFT code and BoltzTraP2 26.3.1", "known_error": "In our tests on 28 metals, its plasma frequencies missed the measured ones by 13% in the median and were mostly too high, most of all in the magnets Fe and FeSn, at 1.7 and 2.6 times the measured."}, "notes": ["BoltzTraP2 interpolated the bands from 169 irreducible k-points. The sums over the Fermi surface are at 300 K, without spin–orbit coupling. The plasma frequency is Drude's, unscreened. All electrons are taken to have one mean free path λ, which isn't calculated. Correlations that make electrons heavier are left out.", "These are the figures of the magnetic order that is given, and can change much with that order."], "caution": "The crystal's structure or ground state is in some doubt; see the notes after the results.", "values": {"plasma_frequency_eV": 3.46, "rms_fermi_velocity_1e5_m_per_s": 4.45, "resistivity_times_mean_free_path_1e-16_ohm_m2": 20.0, "lowest_plasma_frequency_eV": 3.37, "highest_plasma_frequency_eV": 3.62, "resistivity_times_mean_free_path_along_best_axis_1e-16_ohm_m2": 16.6, "resistivity_times_mean_free_path_along_worst_axis_1e-16_ohm_m2": 22.2, "spin_polarisation_of_current_percent": -6}, "structure": {"cell": {"a": 4.49, "c": 24.187}, "sites": [["Sr", "3a", 0, 0, 0], ["Sr", "3a", 0, 0, 0.1783], ["Zn", "3a", 0, 0, 0.4219], ["Al", "3a", 0, 0, 0.7566]], "relaxed_in": "r²SCAN+rVV10", "starting_structure": "a calculated one from the Alexandria database"}, "ground_state": {"method": "r²SCAN+rVV10", "program": "dft", "energy_above_hull_meV_per_atom": 18, "magnetic_order": "ferromagnetic", "kind_of_order_is_decided_in_this_method": false}, "notes_on_the_results": {"notes": ["The plasma frequency is 3.37 eV in the ab plane and 3.62 along c, with a root mean square of 3.46.", "The resistivity times λ is 22.2 × 10⁻¹⁶ Ω m² in the ab plane and 16.6 along c, with a harmonic mean of 20.0.", "The mean plasma frequency is 2.37 eV for the majority spin and 2.51 eV for the minority spin, which add in squares. In these sums the two spins have 0.42 and 0.39 states per eV and atom, with root-mean-square velocities of 4.23 and 4.68 × 10⁵ m/s. With one relaxation time, the current's spin polarisation is 6%, in favour of the minority spin.", "The remaining notes are on the crystal's structure and ground state.", "The magnetic order is undecided, since no order with opposed spins was tried. DFT often gives a metal weak moments that the real one lacks, so this one's may not be real."]}, "run_times": {"this_property": ["r²SCAN+rVV10 single point with band energies, 3 runs (4 atoms, 1,728 k-points, spin-polarised): from 53 s (bands at 66 k-points) to 72 s (bands at 320 k-points) on 16 vCPUs (AMD EPYC), summing to 3.0 min.", "BoltzTraP2, band interpolation and Boltzmann transport, 2 runs (4 atoms): 10 s (9 bands, 66 irreducible k-points) and 11 s (8 bands, 169 irreducible k-points) on 4 vCPUs (AMD EPYC).", "Together these used 50 vCPU-minutes."]}}